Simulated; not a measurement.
{"formula": "TiNbSnB", "space_group": "P-6m2", "property": "electric field gradients and quadrupole couplings", "method": {"name": "r²SCAN", "program": "dft", "known_error": "In our tests on 74 crystals, 83 quadrupole couplings of various elements lay typically 10% from the measured ones, and within 25% four times in five, though small ones can be far off."}, "notes": ["The gradients are for atoms at rest. Vzz is the tensor's principal value of largest size. A coupling is the size of eQVzz/h, for the isotope's tabulated quadrupole moment Q (Stone, IAEA, INDC(NDS)-0833, 2021). A site's number counts its element's sites in the structure's order.", "Spin–orbit coupling is left out, which can move the gradients at and beside Sn. In our tests it moved some heavy elements' by next to nothing, and Bi's in Bi₂Se₃ by over half."], "caution": "Some of these results are doubtful; see the notes after them.", "structure": {"cell": {"a": 3.259, "c": 14.018}, "sites": [["Ti", "2g", 0, 0, 0.3363], ["Nb", "2h", "1/3", "2/3", 0.1643], ["Sn", "1a", 0, 0, 0], ["Sn", "1d", "1/3", "2/3", 0.5], ["B", "2i", "2/3", "1/3", 0.2532]], "relaxed_in": "r²SCAN", "starting_structure": "a calculated one from the Open Quantum Materials Database"}, "values": {"sites": {"Ti": {"Vzz_1e21_V_per_m2": 1.96, "asymmetry": 0.0, "isotope": "49Ti", "quadrupole_coupling_size_MHz": 11.7, "highest_NQR_line_MHz": 2.5}, "Nb": {"Vzz_1e21_V_per_m2": 3.78, "asymmetry": 0.0, "isotope": "93Nb", "quadrupole_coupling_size_MHz": 29.3, "highest_NQR_line_MHz": 4.88}, "Sn1": {"Vzz_1e21_V_per_m2": -28.2, "asymmetry": 0.0}, "Sn2": {"Vzz_1e21_V_per_m2": -30.5, "asymmetry": 0.0}, "B": {"Vzz_1e21_V_per_m2": -0.03}}}, "ground_state": {"method": "r²SCAN", "program": "dft", "energy_above_hull_meV_per_atom": 72, "magnetic_order": "none"}, "notes_on_the_results": {"notes": ["By Löwdin's projections, B's p orbital along the axis of Vzz holds 0.95 electrons, and the two across it 0.89 each on average. These counts move charge from anions to cations, so they compare only between sites with like neighbours, and to about 0.03 electron. In our tests an imbalance of under 0.2 electron followed the gradient poorly.", "At Ti, Nb, Sn1 and Sn2, a coarser mesh of k-points may change the gradient by up to a quarter, or by 0.04 × 10²¹ V/m² where it is small.", "At B the asymmetry comes out as 0.00, with Vzz along c, and 11B's coupling and highest NQR line as 0.034 and 0.017 MHz. Only Vzz is given as a value, and it shows only that the gradient is near zero, since in a metal so small a one may be mostly the k-mesh's noise."]}, "run_times": {"this_property": ["r²SCAN single point with electric field gradients (8 atoms, 3,750 k-points): 14 s on 16 vCPUs (AMD EPYC).", "r²SCAN single point with electric field gradients (8 atoms, 1,815 k-points): 33 s on 4 vCPUs (AMD EPYC).", "r²SCAN single point (8 atoms, 900 k-points): 30 s on 4 vCPUs (AMD EPYC).", "Together these used 7.9 vCPU-minutes."]}}